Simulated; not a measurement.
{"formula": "K2CaNpF8", "space_group": "I-4m2", "property": "electric field gradients and quadrupole couplings", "method": {"name": "r²SCAN+U (U = 1 eV on Np)", "program": "dft", "known_error": "In our tests on 74 crystals, none a known magnet or with a U, 83 quadrupole couplings lay typically 10% from the measured ones, but small ones can be far off, and in four salts with nearly degenerate d orbitals Fe's Mössbauer splittings were mostly 1.6 to 3 times too large."}, "notes": ["The gradients are for atoms at rest. Vzz is the tensor's principal value of largest size. A coupling is the size of eQVzz/h, for the isotope's tabulated quadrupole moment Q (Stone, IAEA, INDC(NDS)-0833, 2021). A site's number counts its element's sites in the structure's order.", "Spin–orbit coupling is left out, which can move the gradients at and beside Np. In our tests it moved some heavy elements' by next to nothing, and Bi's in Bi₂Se₃ by over half.", "The gradients are those of the magnetic state, whose order, uneven filling of the orbitals or slight distortion can give a site a gradient or an asymmetry that the structure's symmetry forbids. Where it makes a site's atoms differ, the largest is given. An NQR line leaves out the hyperfine field of that order, which would split it.", "The remaining notes are on the crystal's structure and ground state.", "The ground state's moments on neptunium are the spins alone, without the orbital moments that spin–orbit coupling brings. The real moments on neptunium, and their order, may be quite different, or they may vanish.", "With spin–orbit coupling a gap in r²SCAN+U is usually too narrow, so it needn't be nearer the real one than the gap without.", "r²SCAN+U can choose the wrong magnetic order, or give one to a crystal that really has none."], "caution": "The crystal's structure or ground state is in some doubt; see the notes after the results.", "structure": {"cell": {"a": 5.834, "c": 10.975}, "sites": [["K", "2a", 0, 0, 0], ["K", "2c", 0, 0.5, 0.25], ["Ca", "2b", 0, 0, 0.5], ["Np", "2d", 0, 0.5, 0.75], ["F", "16j", 0.2115, 0.261, 0.6288]], "relaxed_in": "r²SCAN+U (U = 1 eV on Np)", "starting_structure": "a calculated one from the Alexandria database"}, "values": {"sites": {"K1": {"Vzz_1e21_V_per_m2": 1.04, "asymmetry": 0.0, "Vzz_axis": "along c", "isotope": "39K", "quadrupole_coupling_size_MHz": 1.52, "highest_NQR_line_MHz": 0.76}, "K2": {"Vzz_1e21_V_per_m2": 1.72, "asymmetry": 0.0, "Vzz_axis": "along c", "isotope": "39K", "quadrupole_coupling_size_MHz": 2.51, "highest_NQR_line_MHz": 1.25}, "Ca": {"Vzz_1e21_V_per_m2": -0.178, "asymmetry": 0.0, "isotope": "43Ca", "quadrupole_coupling_size_MHz": 0.176, "highest_NQR_line_MHz": 0.038}, "Np": {"Vzz_1e21_V_per_m2": null}, "F": {"Vzz_1e21_V_per_m2": 4.59, "asymmetry": 0.13}}}, "ground_state": {"method": "r²SCAN+U", "program": "dft", "energy_above_hull_meV_per_atom": 28, "magnetic_order": "ferromagnetic", "kind_of_order_is_decided_in_this_method": false}, "notes_on_the_results": {"notes": ["In 10²¹ V/m², Vzz comes out as −2.02 (asymmetry 0.00) at Np. That isn't given as a value, since the f shell may be partly filled, and this calculation can't be relied on for which of its orbitals are filled.", "The remaining notes are on the crystal's structure and ground state.", "The magnetic order is undecided, since the lowest states are too close to rank with confidence.", "The electrons with a U may settle in several states, and this is the lowest that a search found in this cell."]}, "run_times": {"this_property": ["r²SCAN+U single point with electric field gradients (12 atoms, 200 k-points, spin-polarised): 64 s on 4 vCPUs (Intel Xeon)."]}}